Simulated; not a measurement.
{"formula": "NbAu4Zn", "space_group": "P4/mmm", "property": "electric field gradients and quadrupole couplings", "method": {"name": "r²SCAN", "program": "dft", "known_error": "These runs use's own PAW data, which differ from the ground state's."}, "notes": ["The gradients are for atoms at rest. Vzz is the tensor's principal value of largest size. A coupling is the size of eQVzz/h, for the isotope's tabulated quadrupole moment Q (Stone, IAEA, INDC(NDS)-0833, 2021). A site's number counts its element's sites in the structure's order.", "Spin–orbit coupling is left out, which can move the gradients at and beside Au. In our tests it moved some heavy elements' by next to nothing, and Bi's in Bi₂Se₃ by over half."], "caution": "Some of these results are doubtful; see the notes after them.", "values": {"sites": {"Nb": {"Vzz_1e21_V_per_m2": 4.33, "asymmetry": 0.0, "isotope": "93Nb", "quadrupole_coupling_size_MHz": 33.5, "highest_NQR_line_MHz": 5.58}, "Au1": {"Vzz_1e21_V_per_m2": 5.41, "asymmetry": 0.0, "Vzz_axis": "along c", "isotope": "197Au", "quadrupole_coupling_size_MHz": 71.6, "highest_NQR_line_MHz": 35.8}, "Au2": {"Vzz_1e21_V_per_m2": -5.86, "asymmetry": 0.0, "Vzz_axis": "along c", "isotope": "197Au", "quadrupole_coupling_size_MHz": 77.5, "highest_NQR_line_MHz": 38.7}, "Zn": {"Vzz_1e21_V_per_m2": -0.72, "asymmetry": 0.0, "isotope": "67Zn", "quadrupole_coupling_size_MHz": 2.12, "highest_NQR_line_MHz": 0.635}}}, "structure": {"cell": {"a": 2.955, "c": 11.591}, "sites": [["Nb", "1a", 0, 0, 0], ["Au", "2g", 0, 0, 0.3516], ["Au", "2h", 0.5, 0.5, 0.1689], ["Zn", "1d", 0.5, 0.5, 0.5]], "relaxed_in": "r²SCAN", "starting_structure": "a calculated one from the Alexandria database"}, "ground_state": {"method": "r²SCAN", "program": "dft", "energy_above_hull_meV_per_atom": 9, "magnetic_order": "none"}, "notes_on_the_results": {"notes": ["By Löwdin's projections in the DFT code, Au1's d orbitals hold 9.78 electrons, and dxy + dx²−y² − (dxz + dyz)/2 − dz² is 0.00, with z along the axis of Vzz; Au2's d orbitals hold 9.62 electrons, and dxy + dx²−y² − (dxz + dyz)/2 − dz² is +0.03, with z along the axis of Vzz. These counts move charge from anions to cations, so they compare only between sites with like neighbours, and to about 0.03 electron. A positive imbalance makes Vzz more positive, but uneven p orbitals, which aren't counted, often outweigh it.", "The gradient at Au1 and Au2 is less sure than the known error says. Those of linear gold(I) were 11 to 38% too small, and those of square-planar gold(III) up to 1.9 mm/s off, most of all where the measured one is near zero.", "At Nb and Zn, a coarser mesh of k-points may change the gradient by up to a quarter, or by 0.04 × 10²¹ V/m² where it is small."]}, "run_times": {"this_property": ["r²SCAN single point with electric field gradients (6 atoms, 3,920 k-points): 90 s on 4 vCPUs (Intel Xeon).", "r²SCAN single point with electric field gradients on a coarser k-mesh as a check (6 atoms, 1,800 k-points): 28 s on 4 vCPUs (Intel Xeon).", "r²SCAN single point (6 atoms, 864 k-points): 9 s on 4 vCPUs (AMD EPYC).", "Together these used 8.5 vCPU-minutes."]}}